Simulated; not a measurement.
{"what": "The passage of one H₂ molecule from the gas through monolayer 1H-MoS₂ with one Mo vacancy.", "series": ["Gases through monolayer 1H-MoS₂ with one Mo vacancy (the gas changes)", "H₂ through openings in monolayer 1H-MoS₂ (the opening changes)", "H₂ through sheets with one metal vacancy (the sheet changes)"], "method": "Plane-wave PAW DFT in VASP 6.6.1, with Gaussian smearing of 0.01 eV, and a correction of the energy for the cell's dipole. Structures, and every value that names no other method, are from r²SCAN+rVV10 on Γ alone, at its own lattice constant. Structures, paths and vibrations are on quicker settings (450 eV, coarser grids and softer datasets), and the values under energies are single points at 500 eV. At each minimum and top the next lower total moment was tried too. So was the next higher, if the free guest and the empty sheet have that much, if moments were opposed, or if the gap for turning a spin was under 1.2 eV. Where a low-lying state had two or more unpaired electrons on separate atoms, one start with those opposed was tried as well. The values of HSE06+D3(BJ), rev-vdW-DF2, RPBE+D3(0) are single points at those structures, from r²SCAN+rVV10's lowest spin state and any of another total within 0.4 eV, and not their own minima or saddles. D3 is added by the library dftd3, with no three-body term. Each value under energies includes the change that r²SCAN+rVV10 gave on a shifted 2×2 k-mesh. The periodic cell is neutral, with one guest, and the sheet free-standing, with no substrate or field. Spin is collinear, with no spin–orbit coupling. Energies are static, with no zero-point or thermal terms, except where they say so.", "search": "The learned potential PET-MAD-S 1.6 proposed the structures. It relaxed the gas from 36 random places and turns within the sheet, each at a fixed height and within 2.0 Å of the defect's middle, and from ten above it. From 1 of the lowest of those in which the gas and the sheet stayed whole, it pulled the gas out to both sides, which gave no whole way through. For its well, r²SCAN+rVV10 also relaxed the gas from just over that middle, in two turns. Minima were relaxed in r²SCAN+rVV10 with every atom free and the cell fixed. No way was tried on which the gas comes out in pieces or changes atoms with the sheet, and reactions weren't searched for, so a lower route or minimum may exist.", "lab_check": "This kind missed four of its five marks against measurements, in r²SCAN+rVV10, one of them only for want of two rates. The barriers out of bilayer silica's cage for Ar, Kr and Xe are 1% under, 11% over and 22% over those that we infer from release temperatures on Ru (Zhong et al., Adv. Funct. Mater. 29, 1806583), so their rise from Ar to Xe is 57% too steep. Ten wells on graphene are 19% deeper in all than values scaled from graphite's, and neon's twice as deep. Three wells' heights are within 4%. Of twelve measured limits on rates through perfect sheets, ten are met, and for two we have no rate. We found no measured barrier for a known vacancy, boundary or hole, so those are unchecked.", "known_errors": "The search can miss a lower path or minimum. Eight random cases were searched again, harder and from another seed: seven gave the same within 2 meV, and one a top 16% higher. In cells 1.8 times as large, three cases on graphene and h-BN had tops and wells within 7%. The other functionals are at the main one's lattice constant, so part of their spread is strain. In graphene and h-BN, RPBE gains about 0.8 eV for each Å by which the sheet's bonds lengthen in all, which can be most of a low barrier, and rev-vdW-DF2 a third of that. On the chalcogenides that turns the relaxations' noise into up to 0.01 eV, or all of helium's well. ", "definitions": "Energies count from the free, relaxed gas and the empty sheet, unless they say otherwise. The path runs from above the sheet to below it. A height is that of the gas's centre of mass over the sheet's middle plane, as that lies about the opening. A well is a minimum in which the gas is whole, and none of its atoms lies within 1.2 times their covalent radii's sum of one of the sheet's. A minimum that fails that test counts as bonded, but for a noble gas's. The energy that is simply called the well's is that of the lowest before the path's first hump, or where the faces are alike, of any deeper one after its last, whose mirror image would come first. One within the opening is any between the first and last humps, and can lie outside the sheet. The contacts are the shortest, and the tightest for the atoms' covalent radii, and needn't be whole shells. An element's widening is the mean move, away from the gas and within the sheet's plane, of its atom that is nearest to the gas and any up to 0.3 Å further. A tilt is the angle of the molecule's axis from the upward normal.", "empty_sheet": {"cell": "Mo26S54", "lattice_constant_A": 3.176, "faces_are_alike": true, "widest_straight_channel_radius_to_the_nuclei_A": 1.91, "cell_moment_muB": 0, "gap_between_the_cells_levels_at_Γ_eV": {"r²SCAN+rVV10": 0.5, "HSE06+D3(BJ)": 0.9}, "about": "It was relaxed from the lowest form that an earlier search, in our DFT code, had found from starts near the plain cut. One whose atoms have hopped to other sites could be lower.", "largest_move_as_the_opening_relaxed_A": 0.08}, "free_gas": {"bonds_A": ["H–H 0.742"], "moment_muB": 0}, "outcome": "There is no barrier to give, as the learned potential found no way on which the gas came through whole and left the sheet's atoms in their places. DFT didn't test that. The search met a minimum in which the gas has broken, 1.02 eV under the free gas in r²SCAN+rVV10, which includes any change in the sheet's own form. The barrier to that wasn't calculated.", "energies": {"well_over_the_free_gas_eV": {"r²SCAN+rVV10": -0.037, "HSE06+D3(BJ)": -0.072, "rev-vdW-DF2": -0.045, "RPBE+D3(0)": -0.056}, "bonded_minimum_over_the_free_gas_eV": {"r²SCAN+rVV10": -1.02, "HSE06+D3(BJ)": -1.38, "rev-vdW-DF2": -0.84, "RPBE+D3(0)": -0.87}}, "agreement": {"well_over_the_free_gas": "The 4 functionals span 0.035 eV (95% of r²SCAN+rVV10's value), and agree on the sign."}, "well": {"height_A": 4.68, "from_the_axis_A": 0.06, "tilt_degrees": 5, "own_bonds_A": ["H–H 0.743"], "closest_contacts_A": ["H to S 3.32", "H to S 3.32", "H to S 3.39"], "bader_charge_e": 0.0, "largest_move_of_a_sheet_atom_A": 0.01, "cell_moment_muB": 0, "gap_between_the_cells_levels_at_Γ_eV": {"r²SCAN+rVV10": 0.49, "HSE06+D3(BJ)": 0.9}}, "bonded_minimum": {"height_A": 0.0, "from_the_axis_A": 0.62, "tilt_degrees": 0, "own_bonds_A": ["H–H 2.622"], "closest_contacts_A": ["H to S 1.36", "H to S 1.36"], "bader_charge_e": 0.11, "largest_move_of_a_sheet_atom_A": 0.1, "cell_moment_muB": 0, "gap_between_the_cells_levels_at_Γ_eV": {"r²SCAN+rVV10": 0.52, "HSE06+D3(BJ)": 0.74}}, "structures": {"about": "Cartesian positions in Å, from r²SCAN+rVV10, of the guest and then of 24 of the sheet's atoms about its way.", "cell": [[14.29, 8.25, 0.0], [-14.29, 8.25, 0.0], [0.0, 0.0, 17.0]], "empty": ["Mo 3.17 -0.05 0.00", "S 4.79 -0.93 1.55", "S 4.79 -0.93 -1.55", "S -3.14 1.81 1.55", "S -3.14 1.81 -1.55", "S 1.66 -0.96 1.57", "S 1.66 -0.96 -1.57", "Mo -1.54 2.77 0.00", "S 0.00 1.91 1.57", "S 0.00 1.92 -1.57", "Mo 1.54 2.77 0.00", "S 3.14 1.81 1.55", "S 3.14 1.81 -1.55", "S 1.59 4.62 1.55", "S 1.59 4.62 -1.55", "Mo -1.63 -2.72 0.00", "S 0.00 -3.62 1.55", "S 0.00 -3.62 -1.55", "Mo 1.63 -2.72 0.00", "S 3.20 -3.69 1.55", "S 3.20 -3.69 -1.55", "Mo -3.17 -0.05 0.00", "S -1.66 -0.96 1.57", "S -1.66 -0.96 -1.57"], "well": ["H 0.02 0.01 5.05", "H 0.08 0.05 4.31", "Mo 3.17 -0.05 0.00", "S 4.79 -0.93 1.55", "S 4.79 -0.93 -1.55", "S -3.14 1.81 1.55", "S -3.14 1.81 -1.55", "S 1.66 -0.96 1.57", "S 1.66 -0.96 -1.57", "Mo -1.54 2.77 0.00", "S 0.00 1.92 1.57", "S 0.00 1.91 -1.57", "Mo 1.54 2.77 0.00", "S 3.14 1.81 1.55", "S 3.14 1.81 -1.55", "S 1.59 4.62 1.55", "S 1.59 4.62 -1.55", "Mo -1.63 -2.72 0.00", "S 0.00 -3.62 1.55", "S 0.00 -3.62 -1.55", "Mo 1.63 -2.72 0.00", "S 3.20 -3.69 1.55", "S 3.20 -3.69 -1.55", "Mo -3.17 -0.05 0.00", "S -1.66 -0.96 1.58", "S -1.66 -0.96 -1.57"], "bonded_minimum": ["H 0.54 -0.31 1.31", "H 0.53 -0.31 -1.31", "Mo 3.23 0.02 0.00", "S 4.78 -0.92 1.57", "S 4.78 -0.92 -1.57", "S -3.13 1.81 1.55", "S -3.13 1.81 -1.55", "S 1.68 -0.97 1.64", "S 1.68 -0.97 -1.64", "Mo -1.54 2.77 0.00", "S 0.03 1.94 1.56", "S 0.03 1.93 -1.56", "Mo 1.58 2.80 0.00", "S 3.17 1.84 1.55", "S 3.17 1.84 -1.55", "S 1.60 4.64 1.56", "S 1.60 4.64 -1.56", "Mo -1.64 -2.77 0.00", "S -0.01 -3.67 1.55", "S -0.01 -3.67 -1.55", "Mo 1.60 -2.81 0.00", "S 3.18 -3.68 1.57", "S 3.19 -3.68 -1.57", "Mo -3.17 -0.05 0.00", "S -1.66 -0.99 1.56", "S -1.66 -0.99 -1.56"]}, "run_times": ["r²SCAN+rVV10 relaxations of the perfect sheet's unit in VASP, at eight lattice constants (3 atoms): 1,317 s on 8 vCPUs (AMD EPYC).", "r²SCAN+rVV10 relaxation in VASP, with any trials of other spin states, 6 runs (80 to 82 atoms): 3,551 to 8,968 s each on 32 vCPUs (AMD EPYC, Intel Xeon).", "r²SCAN+rVV10 relaxation in VASP, with any trials of other spin states (2 atoms): 126 s on 8 vCPUs (AMD EPYC).", "a search for resting places and paths, by the learned potential PET-MAD-S 1.6 (82 atoms): 479 s on 8 vCPUs (AMD EPYC).", "single points in VASP, with any trials of other spin states, by r²SCAN+rVV10, rev-vdW-DF2, RPBE+D3(0), 3 runs (80 to 82 atoms): 8,135 to 9,576 s each on 16 vCPUs (AMD EPYC).", "single points in VASP, with any trials of other spin states, by r²SCAN+rVV10, HSE06+D3(BJ), 3 runs (80 to 82 atoms): 7,008 to 13,037 s each on 32 vCPUs (AMD EPYC, Intel Xeon).", "the guest's vibrations by finite differences, in r²SCAN+rVV10, in VASP (2 atoms): 444 s on 8 vCPUs (Intel Xeon).", "single points in VASP, with any trials of other spin states, by r²SCAN+rVV10, rev-vdW-DF2, RPBE+D3(0) (2 atoms): 222 s on 8 vCPUs (AMD EPYC).", "single points in VASP, with any trials of other spin states, by r²SCAN+rVV10, HSE06+D3(BJ) (2 atoms): 171 s on 8 vCPUs (AMD EPYC).", "single points in VASP, with any trials of other spin states, by r²SCAN+rVV10 (2 atoms): 59 s on 8 vCPUs (Intel Xeon)."]}